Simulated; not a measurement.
{"formula": "ScGaTe2", "space_group": "R-3m", "property": "plasma frequency and Fermi velocity", "method": {"name": "r²SCAN+rVV10", "program": "The DFT code and BoltzTraP2 26.3.1", "known_error": "In our tests on 28 metals, its plasma frequencies missed the measured ones by 13% in the median and were mostly too high, most of all in the magnets Fe and FeSn, at 1.7 and 2.6 times the measured."}, "notes": ["BoltzTraP2 interpolated the bands from 213 irreducible k-points. The sums over the Fermi surface are at 300 K, without spin–orbit coupling. The plasma frequency is Drude's, unscreened. All electrons are taken to have one mean free path λ, which isn't calculated. Correlations that make electrons heavier are left out."], "caution": "Some of these results are doubtful; see the notes after them.", "values": {"plasma_frequency_eV": 1.25, "rms_fermi_velocity_1e5_m_per_s": 3.48, "resistivity_times_mean_free_path_1e-16_ohm_m2": 145, "lowest_plasma_frequency_eV": 1.05, "highest_plasma_frequency_eV": 1.34, "resistivity_times_mean_free_path_along_best_axis_1e-16_ohm_m2": 118, "resistivity_times_mean_free_path_along_worst_axis_1e-16_ohm_m2": 268}, "structure": {"cell": {"a": 4.164, "c": 22.072}, "sites": [["Sc", "3a", 0, 0, 0], ["Ga", "3b", 0, 0, 0.5], ["Te", "6c", 0, 0, 0.2564]], "relaxed_in": "r²SCAN+rVV10", "starting_structure": "a calculated one from the Alexandria database"}, "ground_state": {"method": "r²SCAN+rVV10", "program": "dft", "energy_above_hull_meV_per_atom": 87, "magnetic_order": "none"}, "notes_on_the_results": {"notes": ["The plasma frequency is 1.34 eV in the ab plane and 1.05 along c, with a root mean square of 1.25. On their own k-mesh, these sums have 0.14 states per eV and atom at the Fermi level.", "The resistivity times λ is 118 × 10⁻¹⁶ Ω m² in the ab plane and 268 along c, with a harmonic mean of 145.", "In this method it has few carriers, whose number rests on a slight overlap of the bands, so these figures are only rough."]}, "run_times": {"this_property": ["r²SCAN+rVV10 single point with band energies, 2 runs (4 atoms, 400 k-points): 9 s (bands at 98 k-points) and 9 s (bands at 213 k-points) on 4 vCPUs (AMD EPYC).", "r²SCAN+rVV10 single point with band energies (4 atoms, 400 k-points, bands at 320 k-points): 7 s on 16 vCPUs (AMD EPYC).", "BoltzTraP2, band interpolation and Boltzmann transport, 2 runs (4 atoms, 2 bands): 4 s (98 irreducible k-points) and 5 s (213 irreducible k-points) on 4 vCPUs (AMD EPYC).", "Together these used 3.7 vCPU-minutes."]}}